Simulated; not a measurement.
{"formula": "Rb2AgLuCl6", "space_group": "Fm-3m", "property": "refractive index and optical absorption", "method": {"name": "r²SCAN+rVV10 by independent particles, moved to HSE06's gap, without excitons, local fields, phonons or spin–orbit coupling", "program": "dft", "known_error": "In our tests on 54 crystals with direct gaps over 1.2 eV, it missed the refractive index measured below the gap by 3% on average, while Abbe numbers were about a quarter too high, and absorption near the edge was often only half the measured."}, "notes": ["The onsets rest on HSE06's gap, which is too narrow in such halides, and leave out excitons, which lower a real edge and so take back part of that error. In our tests on five, that gap lay from 1.5 eV under the measured edge of absorption to 0.3 above it.", "The remaining notes are on the crystal's structure and ground state.", "r²SCAN+rVV10 puts Cu's and Ag's filled d levels too high, so such a compound's gap is typically 1 to 2 eV too narrow, and can close."], "values": {"refractive_index_at_long_wavelengths": 1.72, "electronic_permittivity": 2.97, "refractive_index_at_589_nm": 1.75, "abbe_number": 42, "onset_of_direct_absorption_at_1_per_μm_eV": 5.72, "onset_above_band_gap_eV": 0.6, "onset_of_direct_absorption_at_10_per_μm_eV": 5.96, "direct_absorption_at_589_nm_per_μm": 0, "efficiency_of_an_ideal_solar_cell_0.5_μm_thick_by_direct_absorption_percent": 0.0}, "structure": {"cell": {"a": 10.451}, "sites": [["Rb", "8c", 0.25, 0.25, 0.25], ["Ag", "4a", 0, 0, 0], ["Lu", "4b", 0.5, 0.5, 0.5], ["Cl", "24e", 0.2554, 0, 0]], "relaxed_in": "r²SCAN+rVV10", "starting_structure": "a calculated one from the Materials Project"}, "ground_state": {"method": "r²SCAN+rVV10", "program": "dft", "energy_above_hull_meV_per_atom": 6, "magnetic_order": "none"}, "notes_on_the_results": {"notes": ["Every transition is moved up by 1.05 eV, which makes the least direct gap 5.68 eV, as in HSE06. The band gap in HSE06 is 5.12 eV, and without phonons nothing is absorbed between the two.", "The transition across r²SCAN+rVV10's least direct gap, at Γ, is forbidden or nearly so: its Kane energy 2|p|²/m is under 0.01 eV. The first transition at that point whose mean Kane energy is 1 eV or more lies 1.02 eV higher.", "Up to 13 eV, the mean ε₂, smoothed by 0.1 eV, has peaks of 1.3 at 6.2 eV, 5.0 at 7.9 eV, 3.6 at 9.6 eV and 2.9 at 11.6 eV."]}, "run_times": {"this_property": ["HSE06 single point with band energies (10 atoms, 16 k-points, bands at 2 k-points): 11 s on 16 vCPUs (Intel Xeon).", "r²SCAN+rVV10 single point with independent-particle optics (10 atoms, 4×4×4 k-mesh, 108 bands, k·p interpolation between the k-points): 48 s on 4 vCPUs (Intel Xeon).", "r²SCAN+rVV10 single point with independent-particle optics (10 atoms, 4×4×4 k-mesh, 1 k-point for the optics, 34 empty bands): 32 s on 4 vCPUs (Intel Xeon).", "Together these used 8.3 vCPU-minutes."]}}